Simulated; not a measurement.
{"material": "amorphous SiO₂/largely crystalline HfO₂ with an oxide layer of 50% Ga and 50% In", "family": "dipole layers between amorphous silica and largely crystalline hafnia", "design": {"dopant": "Ga", "codopant": "In", "share": 50}, "added_cations_1e14_per_cm2": {"Ga": 3.63, "In": 3.63}, "method": "Learned potentials made this structure. NEP89 quenched the two films, and PET-MAD relaxed them, and then, with every mass set to 25 u, melted the middle of the stack at 5000 K, held it at 3200 K for 4.5 ps, cooled it to 1400 K in 9 ps and then to 100 K, and relaxed it. r²SCAN at 500 eV (PAW, Γ point, dipole correction) then relaxed it for up to 12 steps, towards 0.12 eV/Å. Atoms tagged 0 stayed where the potentials put them, and those tagged 2 moved as one body. The undoped stacks' and crystalline oxides' values were calculated beforehand in the DFT code, with the same PAW files. A threshold shift is the vacuum step of a blank, which is the same stack with a layer of HfO₂, less this stack's.", "check_against_measurements": "This method missed its check: for six elements, differences between mean shifts were 0.32 V off, where 0.25 was allowed and predicting no change gives 0.44. That supports a large change's direction, and not its size. The other quantities are unchecked. No measured shift was compared for Ga. No measured shift was compared for In.", "limits": "There is no silicon channel, gate metal or fixed charge, and the layer was put at the interface by hand. The potentials have no explicit long-range electrostatics. PET-MAD's energies favour large dipoles more than r²SCAN's do, so it probably exaggerates differences between layers. The slab's free faces can set its gap. The melt's height is fixed by an assumed volume for each oxide, which the added thickness mostly repeats.", "note": "This is one small glass. Its step scatters from glass to glass by 0.6 to 1.2 V, depending on the layer, so only the mean of many is a prediction. A state's shares are as the DFT code divides it among the atoms, and another division would give other shares.", "zero_of_the_shifts": "The blank only adds HfO₂ to HfO₂, which should shift nothing, yet its vacuum step lies 0.26 ± 0.05 V from that of the stack with no layer, for an unknown cause. So the zero of these shifts is unsure by about that much, and those from the blank were mostly more negative than the measured ones. This layer's mean shift is negative from the blank and positive from the stack with no layer, so the calculation doesn't show which way it moves a threshold.", "threshold_shift_of_all_cells_V": {"mean": -0.091, "standard_error": 0.069, "cells": 128, "mean_from_the_stack_with_no_layer": 0.173}, "r2SCAN": {"vacuum_step_hafnia_less_silica_eV": -1.584, "slab_gap_eV": 3.648, "highest_filled_state_shares": {"Si": 0.0, "O": 0.94, "Hf": 0.05, "In": 0.0, "Ga": 0.0}, "lowest_empty_state_shares": {"Si": 0.03, "O": 0.57, "Hf": 0.08, "In": 0.23, "Ga": 0.09}, "threshold_shift_V": 0.058, "largest_force_left_eV_per_angstrom": 0.066, "dopants": {"Ga": {"effective_coordination_number": 3.97, "oxygen_bond_angstrom": 1.851, "share_of_its_oxygens_on_Si": 0.29, "share_of_its_oxygens_on_Hf": 0.57}, "In": {"effective_coordination_number": 5.1, "oxygen_bond_angstrom": 2.152, "share_of_its_oxygens_on_Si": 0.39, "share_of_its_oxygens_on_Hf": 0.61}}, "Si_O_Si_bridges": 42, "oxygens_on_one_Si": 12, "O_O_bonds": 0}, "structure_from_the_learned_potentials": {"cell_angstrom": [10.5, 10.5, 29.0], "elements": "Si Si O O Si O Si O Si Si O O O O O O Si O O Si O O Si O O O O O Si O O O O Si O O Si Si O O Si O Si Si O O Si Si O O O O O O Si O O O O O O O Si O O Si O Si Si O O Si O O O Hf Hf O Hf Hf O Hf Hf O O O O O O Hf O O O O O O O O O Hf Hf O O O Hf Hf O O O Hf O O O O Hf O Hf O O Hf Hf O Hf Hf Hf Hf O O O O O Hf O Hf O O O O O Hf O O O Hf In In O O In Ga O O In O O O O O O Ga Ga O O Ga", "tags": "10101111000111100010000110110000000110011110001110101001110001100001000111221222111212212211122122212112111212222121112212112121112222112121112211111111111111111111", "positions_angstrom": [[0.43, 3.76, 12.209], [3.743, 7.962, 6.359], [1.026, 7.047, 12.754], [6.683, 7.696, 8.254], [8.462, 4.329, 13.975], [1.251, 7.912, 9.636], [6.092, 8.476, 11.386], [2.692, 5.617, 9.375], [7.82, 4.75, 7.412], [2.595, 2.684, 7.688], [5.491, 1.182, 6.525], [0.028, 9.507, 12.556], [6.138, 7.008, 10.64], [5.829, 0.817, 13.09], [6.36, 9.651, 10.273], [7.615, 5.301, 8.93], [2.109, 6.927, 8.668], [10.08, 1.79, 8.525], [6.993, 4.326, 13.31], [6.416, 6.373, 9.138], [4.412, 10.348, 8.487], [3.906, 3.559, 8.008], [4.159, 0.345, 6.951], [4.708, 8.982, 12.125], [3.343, 0.455, 13.405], [9.396, 4.462, 7.248], [4.071, 3.465, 13.17], [4.435, 0.803, 10.9], [6.806, 7.455, 6.642], [1.114, 6.364, 7.536], [6.284, 1.548, 9.022], [2.072, 2.208, 9.124], [2.573, 7.153, 5.507], [4.028, 4.717, 9.128], [5.128, 5.672, 8.476], [0.07, 3.332, 10.676], [10.167, 8.333, 9.74], [6.64, 1.864, 7.456], [7.368, 5.939, 6.386], [8.695, 8.768, 19.247], [10.105, 0.145, 11.462], [9.628, 4.575, 12.841], [10.204, 7.906, 12.504], [9.496, 8.738, 6.714], [3.752, 9.564, 6.059], [1.523, 3.654, 7.015], [4.564, 0.118, 12.384], [0.605, 2.077, 9.778], [4.27, 4.294, 10.698], [0.493, 5.216, 5.319], [5.314, 0.814, 17.609], [6.892, 3.44, 7.179], [0.799, 2.748, 13.41], [9.544, 8.254, 8.275], [1.056, 6.641, 5.944], [9.613, 7.478, 11.039], [9.722, 9.826, 10.117], [0.889, 0.956, 10.914], [3.296, 7.754, 7.923], [2.926, 1.389, 6.798], [8.011, 1.134, 7.059], [7.166, 8.493, 12.614], [3.47, 4.588, 12.102], [10.473, 7.84, 5.762], [5.292, 7.533, 6.026], [9.605, 1.288, 7.031], [10.063, 10.273, 6.649], [5.397, 0.342, 9.68], [0.107, 3.94, 6.311], [7.954, 8.522, 6.172], [10.096, 2.412, 5.922], [7.856, 8.64, 14.08], [3.363, 1.631, 19.561], [8.611, 2.809, 14.666], [1.958, 3.848, 21.864], [8.678, 0.347, 23.246], [5.054, 0.334, 19.471], [4.676, 7.352, 21.671], [3.431, 0.349, 23.256], [6.092, 2.098, 22.145], [7.25, 3.26, 17.335], [9.414, 0.248, 19.549], [0.894, 3.055, 15.374], [9.929, 3.851, 21.66], [8.056, 0.289, 17.802], [9.928, 0.35, 21.664], [4.727, 2.102, 23.622], [6.09, 9.169, 20.059], [4.677, 0.352, 21.668], [0.845, 5.599, 22.146], [6.072, 5.574, 20.008], [8.736, 4.978, 19.398], [8.71, 2.321, 19.462], [9.926, 7.35, 21.661], [1.957, 7.351, 21.866], [5.978, 2.19, 20.074], [9.975, 2.101, 23.62], [7.535, 9.1, 23.67], [7.535, 5.595, 23.675], [7.787, 8.845, 17.34], [6.092, 9.099, 22.148], [0.528, 6.782, 17.892], [2.681, 2.491, 15.646], [2.285, 2.099, 23.681], [9.519, 6.877, 19.352], [0.778, 9.91, 16.171], [5.101, 5.449, 15.517], [2.286, 9.1, 23.68], [0.674, 9.35, 20.054], [3.43, 7.349, 23.257], [7.207, 0.349, 21.854], [4.677, 3.856, 21.67], [1.957, 0.349, 21.867], [5.001, 3.778, 18.231], [0.844, 2.098, 22.149], [1.984, 3.976, 18.752], [7.059, 3.8, 19.316], [3.517, 6.074, 19.282], [9.976, 9.095, 23.62], [8.681, 7.345, 23.247], [10.375, 3.575, 19.312], [7.534, 2.096, 23.669], [1.967, 0.088, 19.116], [4.939, 7.502, 19.486], [0.844, 9.098, 22.149], [2.228, 6.603, 14.161], [7.207, 3.849, 21.855], [5.403, 2.536, 15.17], [3.634, 9.294, 19.42], [0.707, 1.843, 20.035], [7.204, 7.347, 21.862], [3.43, 3.849, 23.256], [9.976, 5.596, 23.617], [8.68, 3.846, 23.245], [0.576, 5.597, 20.079], [1.145, 5.253, 15.159], [4.727, 5.6, 23.632], [9.639, 8.775, 16.472], [2.284, 5.6, 23.676], [3.731, 3.604, 19.671], [8.442, 6.786, 17.535], [8.162, 10.14, 14.551], [4.729, 9.101, 23.626], [6.09, 5.596, 22.153], [10.107, 6.734, 15.93], [8.84, 1.937, 16.755], [2.36, 10.124, 17.245], [8.953, 1.149, 11.88], [7.73, 1.3, 13.439], [3.809, 1.924, 14.336], [6.011, 7.691, 17.816], [0.056, 1.18, 15.579], [6.762, 6.142, 16.371], [9.224, 7.693, 13.818], [1.517, 8.095, 15.276], [8.565, 5.395, 15.216], [0.143, 0.343, 18.038], [3.757, 5.949, 12.954], [10.322, 3.379, 17.256], [1.859, 5.86, 18.706], [5.439, 4.227, 14.249], [1.853, 4.557, 12.004], [7.133, 8.021, 15.402], [5.541, 2.485, 16.981]]}, "structure_after_r2SCAN": {"cell_angstrom": [10.5, 10.5, 29.0], "elements": "Si Si O O Si O Si O Si Si O O O O O O Si O O Si O O Si O O O O O Si O O O O Si O O Si Si O O Si O Si Si O O Si Si O O O O O O Si O O O O O O O Si O O Si O Si Si O O Si O O O Hf Hf O Hf Hf O Hf Hf O O O O O O Hf O O O O O O O O O Hf Hf O O O Hf Hf O O O Hf O O O O Hf O Hf O O Hf Hf O Hf Hf Hf Hf O O O O O Hf O Hf O O O O O Hf O O O Hf In In O O In Ga O O In O O O O O O Ga Ga O O Ga", "tags": "10101111000111100010000110110000000110011110001110101001110001100001000111221222111212212211122122212112111212222121112212112121112222112121112211111111111111111111", "positions_angstrom": [[0.62, 3.55, 12.192], [3.743, 7.962, 6.359], [1.022, 6.878, 12.592], [6.683, 7.696, 8.254], [8.763, 3.901, 13.966], [1.253, 7.92, 9.63], [6.145, 8.423, 11.38], [2.709, 5.628, 9.408], [7.82, 4.75, 7.412], [2.595, 2.684, 7.688], [5.491, 1.182, 6.525], [0.112, 9.395, 12.485], [6.222, 6.958, 10.655], [5.702, 0.535, 13.092], [6.398, 9.633, 10.286], [7.615, 5.301, 8.93], [2.109, 6.927, 8.668], [10.08, 1.79, 8.525], [7.291, 3.536, 13.312], [6.416, 6.373, 9.138], [4.412, 10.348, 8.487], [3.906, 3.559, 8.008], [4.159, 0.345, 6.951], [4.657, 8.784, 11.963], [3.242, 0.186, 13.297], [9.396, 4.462, 7.248], [4.322, 3.172, 13.081], [4.417, 0.716, 10.872], [6.806, 7.455, 6.642], [1.114, 6.364, 7.536], [6.284, 1.548, 9.022], [2.072, 2.208, 9.124], [2.573, 7.153, 5.507], [4.028, 4.717, 9.128], [5.128, 5.672, 8.476], [0.226, 3.324, 10.639], [10.16, 8.319, 9.731], [6.64, 1.864, 7.456], [7.368, 5.939, 6.386], [9.191, 8.14, 19.23], [10.108, 0.078, 11.476], [9.837, 4.342, 12.83], [10.234, 7.806, 12.429], [9.496, 8.738, 6.714], [3.752, 9.564, 6.059], [1.523, 3.654, 7.015], [4.454, -0.118, 12.276], [0.62, 2.022, 9.755], [4.343, 4.17, 10.636], [0.493, 5.216, 5.319], [5.746, 0.099, 17.405], [6.892, 3.44, 7.179], [1.018, 2.403, 13.228], [9.544, 8.254, 8.275], [1.056, 6.641, 5.944], [9.576, 7.426, 10.978], [9.677, 9.796, 10.124], [0.871, 0.888, 10.871], [3.296, 7.754, 7.923], [2.926, 1.389, 6.798], [8.011, 1.134, 7.059], [7.131, 8.484, 12.68], [3.696, 4.354, 12.111], [10.473, 7.84, 5.762], [5.292, 7.533, 6.026], [9.605, 1.288, 7.031], [10.063, 10.273, 6.649], [5.422, 0.311, 9.668], [0.107, 3.94, 6.311], [7.954, 8.522, 6.172], [10.096, 2.412, 5.922], [7.938, 8.549, 14.111], [3.86, 0.995, 19.392], [9.139, 2.475, 14.675], [2.473, 3.146, 21.686], [9.193, -0.356, 23.068], [5.54, -0.299, 19.297], [5.191, 6.65, 21.493], [3.946, -0.353, 23.078], [6.607, 1.396, 21.968], [7.698, 2.476, 17.208], [9.886, -0.362, 19.442], [1.102, 2.566, 15.218], [10.444, 3.149, 21.482], [8.439, -0.299, 17.866], [10.443, -0.353, 21.486], [5.242, 1.4, 23.444], [6.558, 8.502, 19.865], [5.192, -0.35, 21.49], [1.36, 4.897, 21.968], [6.517, 4.814, 19.862], [9.211, 4.33, 19.233], [9.196, 1.688, 19.422], [10.441, 6.648, 21.483], [2.472, 6.648, 21.688], [6.5, 1.465, 19.897], [10.49, 1.399, 23.442], [8.05, 8.398, 23.492], [8.05, 4.892, 23.497], [8.109, 8.284, 17.436], [6.607, 8.397, 21.97], [0.937, 6.168, 17.751], [2.946, 2.169, 15.491], [2.8, 1.397, 23.503], [9.979, 6.233, 19.239], [1.136, 9.356, 16.046], [5.386, 5.03, 15.417], [2.801, 8.397, 23.502], [1.21, 8.689, 19.874], [3.945, 6.647, 23.08], [7.722, -0.354, 21.676], [5.192, 3.154, 21.492], [2.472, -0.353, 21.69], [5.444, 3.099, 18.065], [1.359, 1.396, 21.972], [2.431, 3.292, 18.551], [7.552, 3.115, 19.16], [3.928, 5.374, 19.118], [10.491, 8.393, 23.442], [9.196, 6.643, 23.069], [10.832, 2.913, 19.152], [8.049, 1.394, 23.491], [2.425, -0.518, 18.926], [5.226, 6.913, 19.356], [1.358, 8.396, 21.971], [2.232, 6.127, 13.87], [7.722, 3.147, 21.678], [5.707, 2.082, 15.08], [4.077, 8.642, 19.256], [1.198, 1.157, 19.863], [7.719, 6.644, 21.684], [3.945, 3.146, 23.079], [10.491, 4.894, 23.439], [9.195, 3.144, 23.067], [1.059, 4.922, 19.907], [1.227, 4.776, 15.003], [5.242, 4.897, 23.454], [9.9, 8.309, 16.387], [2.799, 4.897, 23.499], [4.186, 3.001, 19.501], [8.792, 6.249, 17.469], [8.184, 10.083, 14.598], [5.244, 8.399, 23.448], [6.605, 4.894, 21.975], [10.36, 6.277, 15.868], [9.216, 1.172, 16.531], [2.787, 9.541, 17.042], [8.957, 1.052, 11.961], [7.603, 1.215, 13.431], [4.064, 1.53, 14.222], [6.316, 7.085, 17.726], [0.452, 0.596, 15.374], [7.023, 5.802, 16.211], [9.264, 7.616, 13.727], [1.709, 7.544, 15.142], [8.684, 5.112, 15.044], [0.562, -0.267, 17.879], [3.992, 5.72, 12.932], [10.662, 2.706, 17.141], [2.271, 5.165, 18.479], [5.692, 3.785, 14.219], [2.045, 4.43, 12.173], [7.334, 7.806, 15.431], [5.978, 1.796, 16.858]]}, "run_times": ["melt and quench of 2 cells with the learned potential PET-MAD, 64 runs (164 atoms): 2,065 to 4,685 s each on 4 vCPUs (AMD EPYC, Intel Xeon).", "r²SCAN relaxation, 128 runs (164 atoms): 97 to 764 s each on 16 vCPUs (AMD EPYC, Intel Xeon).", "HSE06 single point, 4 runs (164 atoms): 404 to 773 s each on 16 vCPUs (AMD EPYC, Intel Xeon)."]}